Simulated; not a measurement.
{"formula": "KMgPO4·6H2O", "space_group": "Pmn2_1", "property": "band gap under pressure", "method": {"name": "r²SCAN+rVV10, from cells of slightly less and more volume with the shape and atoms relaxed, at 0 K", "program": "dft", "known_error": "In our tests of r²SCAN on nine mostly stiff crystals without moments, the gap's dE/d ln V was on average 1.0 eV from the measured one and its dE/dP 7 meV per GPa, though a soft crystal's error per GPa can be many times that."}, "notes": ["Its molecules, chains or layers are only weakly bound to one another, so the modulus, and any slope per GPa, is rough.", "The remaining notes are on the crystal's structure and ground state.", "The gap in r²SCAN+rVV10 is typically 20 to 30% too narrow, by our tests."], "caution": "Some of these results are doubtful; see the notes after them.", "values": {"gap_slope_with_pressure_meV_per_GPa": 125, "gap_slope_with_log_volume_eV": -6.25, "least_direct_gap_slope_with_log_volume_eV": -6.9, "hydrostatic_bulk_modulus_GPa": 49.9}, "structure": {"cell": {"a": 6.814, "b": 6.1, "c": 11.001}, "sites": [["K", "2a", 0, 0.1338, 0.0066], ["Mg", "2a", 0, 0.1191, 0.3537], ["H", "2a", 0, 0.6682, 0.3883], ["H", "2a", 0, 0.7698, 0.5212], ["H", "4b", 0.1181, 0.5018, 0.2352], ["H", "4b", 0.204, 0.2864, 0.5458], ["H", "4b", 0.1757, 0.6782, 0.9251], ["H", "4b", 0.1783, 0.8824, 0.7085], ["H", "4b", 0.2497, 0.1297, 0.7192], ["P", "2a", 0, 0.5002, 0.7277], ["O", "2a", 0, 0.4365, 0.275], ["O", "2a", 0, 0.5179, 0.8669], ["O", "2a", 0, 0.7316, 0.6693], ["O", "2a", 0, 0.8065, 0.4331], ["O", "4b", 0.186, 0.3791, 0.6841], ["O", "4b", 0.206, 0.0241, 0.2286], ["O", "4b", 0.2288, 0.2206, 0.4646]], "relaxed_in": "r²SCAN+rVV10", "starting_structure": "a measured one from the Crystallography Open Database"}, "ground_state": {"method": "r²SCAN+rVV10", "program": "dft", "energy_above_hull_meV_per_atom": 0, "band_gap_eV": 5.35, "magnetic_order": "none"}, "notes_on_the_results": {"notes": ["With 2% less and more volume (steps of 0.02 in ln V), and the shape and atoms relaxed, the pressure changes by +1.03 and −0.97 GPa, which is a bulk modulus of 49.9 GPa. Each 1% of volume changes a by 0.42%, b by 0.18% and c by 0.40%.", "The r²SCAN+rVV10 gap changes by +123 meV when squeezed and by −127 meV when stretched, so dE/d ln V is −6.25 eV and dE/dP is 125.2 meV per GPa.", "The least direct gap changes by +138 meV when squeezed and by −138 meV when stretched, so its dE/d ln V is −6.90 eV and its dE/dP is 138.1 meV per GPa.", "Its elastic constants didn't settle whether the structure is mechanically stable, and these results are for it with its symmetry kept."]}, "run_times": {"this_property": ["r²SCAN+rVV10 relaxation in a fixed cell, 6 runs (50 atoms, 90 k-points): from 32 s (4 steps) to 58 s (7 steps) on 16 vCPUs (AMD EPYC), summing to 4.4 min.", "r²SCAN+rVV10 single point with band energies, 3 runs (50 atoms, 24 k-points, bands at 30 k-points): 14 to 19 s each on 16 vCPUs (AMD EPYC), summing to 51 s.", "Together these used 83 vCPU-minutes."]}}